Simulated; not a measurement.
{"formula": "ErMnGe", "space_group": "Pnma", "property": "Bader charges", "method": {"name": "r²SCAN, with Bader's analysis of the density", "program": "our DFT code", "known_error": "In our tests on ten compounds of lanthanides with 4f in the core, our DFT code's charge on the lanthanide was 0.03 to 0.08 e higher than VASP's, and no other element's differed by more."}, "notes": ["A Bader charge is not an oxidation state: in a salt it's usually smaller, and in an alloy it also counts how the atoms share the space.", "Our own script averages the atoms' charges, and gives any maximum of the density on a bond between two like atoms of a non-metal or metalloid to those atoms.", "Electrons between the atoms, as in an electride, count as an atom's unless the density has a maximum there.", "The remaining notes are on the crystal's structure and ground state.", "Er is calculated as trivalent, with its 4f electrons held in the core, so their moment and levels are left out. Its PAW file is pslibrary's, regenerated with an added f projector that was set by agreement with VASP.", "A non-collinear magnetic order, of which none was calculated, may be lower.", "r²SCAN can give a metal moments that are too large, or that the real one lacks, and can choose the wrong order.", "r²SCAN's large moments on Mn made several metals' volumes over 5% too large in our tests."], "values": {"mean_charges_e": {"Er": 1.47, "Mn": 0.19, "Ge": -1.67}, "mean_basin_volumes_Å3": {"Er": 16.6, "Mn": 16.2, "Ge": 25.1}}, "structure": {"cell": {"a": 6.961, "b": 4.101, "c": 8.107}, "sites": [["Er", "4c", 0.0249, 0.25, 0.1814], ["Mn", "4c", 0.1418, 0.25, 0.5621], ["Ge", "4c", 0.2709, 0.25, 0.8802]], "relaxed_in": "r²SCAN", "starting_structure": "a measured one from the Crystallography Open Database"}, "ground_state": {"method": "r²SCAN", "program": "our DFT code", "energy_above_hull_meV_per_atom": 0, "magnetic_order_without_4f_moments": "antiferromagnetic"}, "run_times": {"this_property": ["Our DFT code, r²SCAN single point with Bader charges (12 atoms, 360 k-points, spin-polarised): 95 s on 16 vCPUs (AMD EPYC)."]}}